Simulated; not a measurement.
{"material": "In₀.₁₂₅Ga₀.₈₇₅N/Al₀.₃₇₅Ga₀.₆₂₅N on GaN(0001)", "family": "junctions of wurtzite nitrides and oxides", "design": {"substrate": "GaN", "face": "0001", "first": "In0.125Ga0.875N", "second": "Al0.375Ga0.625N"}, "junction": "In₀.₁₂₅Ga₀.₈₇₅N/Al₀.₃₇₅Ga₀.₆₂₅N on GaN(0001)", "substrate": "GaN", "face": "0001", "method": "VASP. Each layer is strained to the substrate's lattice and relaxed in r²SCAN+rVV10. Its band edges are HSE06's, plus the shift that spin–orbit coupling gives the valence edge in r²SCAN. A superlattice of the two, relaxed in r²SCAN, lines them up. An alloy's conduction edge is the centre of its lowest unfolded valley.", "check_against_measurements": {"summary": "Against ten measured wurtzite junctions, all with GaN or ZnO as one side, changes in the barrier for holes were worse than predicting none. That comes from ScAlN on GaN, which missed a second-hand value (Jin et al., 2020, as quoted by Lonergan et al., 2026) by 0.79 eV. Our DFT code gives the same barrier within 0.01, and the cause is unchecked. Scandium was left out of these rules after that was seen. The other nine missed by 0.07 on average, where their measured barriers average only 0.11 and none is over 0.25, so they miss the bar too. Of four barriers for electrons, two came out at about half the measured value, and one at over twice it. Larger barriers are unchecked, and the gaps weren't scored.", "properties": {"barrier for electrons": {"bar": "missed, with only four measured junctions against the six needed, which were 0.18 eV off on barriers that average 0.33", "least_change_taken_as_resolved": "0.35 eV"}, "barrier for holes": {"bar": "missed, with an error in a change of 0.25 eV, or 0.09 without one junction with scandium, where predicting no change has 0.17 and the bar is half of that", "least_change_taken_as_resolved": "0.35 eV"}}, "failed": {"barrier for holes, counting one junction with scandium, which was then left out of the family": "an error in a change of 0.25 eV, against a bar of 0.09 and 0.17 for predicting no change"}}, "limits": "The atoms are at rest and the interfaces abrupt. Each layer is taken as coherent and uniform, whether or not it could be grown so. This method's gaps are mostly too small, by up to about 0.3 eV in cubic III–V compounds, 0.5 in cubic II–VI ones and 0.9 in ZnO, so it can close a narrow gap that is really open. On this polar face the layers' polarisation gives them fields. The barriers are the steps at the interfaces, without those. An alloy's small cell can split its top valence bands without any strain, which lifts its valence edge. The small cell also mixes the valleys, so the conduction edge can lie 0.3 eV above the cell's lowest level, and is then uncertain by about 0.1. The line-up is the mean over two cuts of the alloy's cell, of which the first is shown.", "definition": "A barrier is the step in energy that a carrier meets in passing from the first layer into the second, as the mean of the superlattice's two interfaces. For electrons it is the second layer's conduction edge less the first's, and for holes the first layer's valence edge less the second's.", "barriers_eV": {"HSE06": {"electrons": 0.761, "holes": 0.391}, "HSE06 with spin–orbit coupling": {"electrons": 0.761, "holes": 0.374}}, "alignment_as_calculated": "of type I, with both carriers in the first layer", "fields_along_0001_in_the_superlattices_layers_MV_per_cm": [-2.2, 3.4], "first_layer": {"material": "In0.125Ga0.875N", "cell": "one special quasirandom structure of 32 atoms", "unstrained_a_by_Vegards_law_A": 3.227, "mean_strain_in_plane_percent": -1.39, "strain_along_growth_axis_percent": 0.8, "mean_tensile_stress_in_plane_GPa": -6.1, "mean_bond_lengths_A": {"Ga–N": 1.944, "In–N": 2.089}, "band_gap_eV": {"HSE06": 2.729, "HSE06 with spin–orbit coupling": 2.746}, "HSE06_valleys_above_conduction_edge_eV": {"Γ": [0.0], "U": [2.35, 2.32, 2.35], "K": [3.23], "M": [3.54, 3.53, 3.54]}, "r2SCAN_splitting_of_top_two_valence_bands_by_strain_and_the_cells_low_symmetry_eV": 0.017, "structure_before_relaxing": {"cell_A": [[6.364, 0.0, 0.0], [-3.182, 5.511, 0.0], [0.0, 0.0, 10.585]], "symbols": ["In", "N", "Ga", "N", "Ga", "N", "Ga", "N", "Ga", "N", "In", "N", "Ga", "N", "Ga", "N", "Ga", "N", "Ga", "N", "Ga", "N", "Ga", "N", "Ga", "N", "Ga", "N", "Ga", "N", "Ga", "N"], "positions_A": [[0.0, 1.837, 1.323], [0.0, 1.837, 3.308], [1.591, 0.919, 3.969], [1.591, 0.919, 0.662], [0.0, 1.837, 6.616], [0.0, 1.837, 8.6], [1.591, 0.919, 9.262], [1.591, 0.919, 5.954], [-1.591, 4.593, 1.323], [-1.591, 4.593, 3.308], [0.0, 3.674, 3.969], [0.0, 3.674, 0.662], [-1.591, 4.593, 6.616], [-1.591, 4.593, 8.6], [0.0, 3.674, 9.262], [0.0, 3.674, 5.954], [3.182, 1.837, 1.323], [3.182, 1.837, 3.308], [4.773, 0.919, 3.969], [4.773, 0.919, 0.662], [3.182, 1.837, 6.616], [3.182, 1.837, 8.6], [4.773, 0.919, 9.262], [4.773, 0.919, 5.954], [1.591, 4.593, 1.323], [1.591, 4.593, 3.308], [3.182, 3.674, 3.969], [3.182, 3.674, 0.662], [1.591, 4.593, 6.616], [1.591, 4.593, 8.6], [3.182, 3.674, 9.262], [3.182, 3.674, 5.954]]}, "structure_after_relaxing": {"cell_A": [[6.364, 0.0, 0.0], [-3.182, 5.511, 0.0], [0.0, 0.0, 10.58]], "symbols": ["In", "N", "Ga", "N", "Ga", "N", "Ga", "N", "Ga", "N", "In", "N", "Ga", "N", "Ga", "N", "Ga", "N", "Ga", "N", "Ga", "N", "Ga", "N", "Ga", "N", "Ga", "N", "Ga", "N", "Ga", "N"], "positions_A": [[-0.0, 1.828, 1.326], [-0.0, 1.738, 3.425], [1.599, 0.904, 4.005], [1.693, 0.876, 0.579], [0.0, 1.809, 6.657], [0.0, 1.827, 8.619], [1.611, 0.916, 9.232], [1.597, 0.903, 5.971], [-1.595, 4.608, 1.275], [-1.681, 4.654, 3.225], [0.0, 3.714, 4.041], [0.0, 3.783, 0.592], [-1.615, 4.591, 6.662], [-1.61, 4.591, 8.602], [-0.0, 3.689, 9.224], [-0.0, 3.672, 6.148], [3.182, 1.829, 1.317], [3.182, 1.833, 3.306], [4.765, 0.904, 4.005], [4.671, 0.876, 0.579], [3.182, 1.84, 6.606], [3.182, 1.848, 8.557], [4.753, 0.916, 9.232], [4.767, 0.903, 5.971], [1.595, 4.608, 1.275], [1.681, 4.654, 3.225], [3.182, 3.686, 3.942], [3.182, 3.664, 0.644], [1.615, 4.591, 6.662], [1.61, 4.591, 8.602], [3.182, 3.664, 9.265], [3.182, 3.675, 5.924]]}}, "second_layer": {"material": "Al0.375Ga0.625N", "cell": "one special quasirandom structure of 32 atoms", "unstrained_a_by_Vegards_law_A": 3.152, "mean_strain_in_plane_percent": 0.95, "strain_along_growth_axis_percent": -0.32, "mean_tensile_stress_in_plane_GPa": 4.6, "mean_bond_lengths_A": {"Al–N": 1.905, "Ga–N": 1.954}, "band_gap_eV": {"HSE06": 3.881, "HSE06 with spin–orbit coupling": 3.881}, "HSE06_valleys_above_conduction_edge_eV": {"Γ": [0.0], "U": [1.75, 1.75, 1.75], "K": [2.44], "M": [2.48, 2.48, 2.48]}, "r2SCAN_splitting_of_top_two_valence_bands_by_strain_and_the_cells_low_symmetry_eV": 0.099, "structure_before_relaxing": {"cell_A": [[6.364, 0.0, 0.0], [-3.182, 5.511, 0.0], [0.0, 0.0, 10.146]], "symbols": ["Al", "N", "Ga", "N", "Ga", "N", "Al", "N", "Ga", "N", "Al", "N", "Ga", "N", "Ga", "N", "Ga", "N", "Ga", "N", "Ga", "N", "Al", "N", "Ga", "N", "Ga", "N", "Al", "N", "Al", "N"], "positions_A": [[0.0, 1.837, 1.268], [0.0, 1.837, 3.171], [1.591, 0.919, 3.805], [1.591, 0.919, 0.634], [0.0, 1.837, 6.341], [0.0, 1.837, 8.244], [1.591, 0.919, 8.878], [1.591, 0.919, 5.707], [-1.591, 4.593, 1.268], [-1.591, 4.593, 3.171], [0.0, 3.674, 3.805], [0.0, 3.674, 0.634], [-1.591, 4.593, 6.341], [-1.591, 4.593, 8.244], [0.0, 3.674, 8.878], [0.0, 3.674, 5.707], [3.182, 1.837, 1.268], [3.182, 1.837, 3.171], [4.773, 0.919, 3.805], [4.773, 0.919, 0.634], [3.182, 1.837, 6.341], [3.182, 1.837, 8.244], [4.773, 0.919, 8.878], [4.773, 0.919, 5.707], [1.591, 4.593, 1.268], [1.591, 4.593, 3.171], [3.182, 3.674, 3.805], [3.182, 3.674, 0.634], [1.591, 4.593, 6.341], [1.591, 4.593, 8.244], [3.182, 3.674, 8.878], [3.182, 3.674, 5.707]]}, "structure_after_relaxing": {"cell_A": [[6.364, 0.0, 0.0], [-3.182, 5.511, 0.0], [0.0, 0.0, 10.171]], "symbols": ["Al", "N", "Ga", "N", "Ga", "N", "Al", "N", "Ga", "N", "Al", "N", "Ga", "N", "Ga", "N", "Ga", "N", "Ga", "N", "Ga", "N", "Al", "N", "Ga", "N", "Ga", "N", "Al", "N", "Al", "N"], "positions_A": [[-0.002, 1.834, 1.246], [-0.004, 1.877, 3.152], [1.586, 0.923, 3.79], [1.552, 0.937, 0.621], [-0.001, 1.841, 6.356], [0.001, 1.798, 8.308], [1.588, 0.919, 8.894], [1.592, 0.921, 5.737], [-1.595, 4.593, 1.25], [-1.559, 4.571, 3.209], [0.002, 3.669, 3.798], [0.002, 3.635, 0.662], [-1.585, 4.591, 6.354], [-1.621, 4.614, 8.312], [0.005, 3.674, 8.888], [0.036, 3.692, 5.708], [3.184, 1.838, 1.224], [3.185, 1.839, 3.176], [4.777, 0.92, 3.801], [4.812, 0.934, 0.611], [3.184, 1.835, 6.376], [3.182, 1.834, 8.344], [4.777, 0.913, 8.883], [4.772, 0.88, 5.758], [1.593, 4.595, 1.251], [1.557, 4.574, 3.203], [3.179, 3.675, 3.812], [3.179, 3.68, 0.59], [1.587, 4.592, 6.354], [1.622, 4.614, 8.257], [3.177, 3.679, 8.87], [3.148, 3.691, 5.768]]}}, "superlattice_before_relaxing": {"cell_A": [[6.364, 0.0, 0.0], [-3.182, 5.511, 0.0], [0.0, 0.0, 31.126]], "symbols": ["In", "N", "Ga", "N", "Ga", "N", "Ga", "N", "Ga", "N", "In", "N", "Ga", "N", "Ga", "N", "Ga", "N", "Ga", "N", "Ga", "N", "Ga", "N", "Ga", "N", "Ga", "N", "Ga", "N", "Ga", "N", "In", "N", "Ga", "N", "Ga", "N", "In", "N", "Ga", "N", "Ga", "N", "Ga", "N", "Ga", "N", "Al", "N", "Ga", "N", "Ga", "N", "Al", "N", "Ga", "N", "Al", "N", "Ga", "N", "Ga", "N", "Ga", "N", "Ga", "N", "Ga", "N", "Al", "N", "Ga", "N", "Ga", "N", "Al", "N", "Al", "N", "Al", "N", "Ga", "N", "Ga", "N", "Al", "N", "Ga", "N", "Ga", "N", "Ga", "N", "Ga", "N"], "positions_A": [[0.0, 1.828, 1.326], [0.0, 1.738, 3.425], [1.599, 0.904, 4.005], [1.693, 0.876, 0.579], [0.0, 1.809, 6.657], [0.0, 1.827, 8.619], [1.611, 0.916, 9.232], [1.597, 0.903, 5.971], [-1.595, 4.608, 1.275], [-1.681, 4.654, 3.225], [0.0, 3.714, 4.041], [0.0, 3.783, 0.592], [-1.615, 4.591, 6.662], [-1.61, 4.591, 8.602], [-0.0, 3.689, 9.224], [0.0, 3.672, 6.148], [3.182, 1.829, 1.317], [3.182, 1.833, 3.306], [4.765, 0.904, 4.005], [4.671, 0.876, 0.579], [3.182, 1.84, 6.606], [3.182, 1.848, 8.557], [4.753, 0.916, 9.232], [4.767, 0.903, 5.971], [1.595, 4.608, 1.275], [1.681, 4.654, 3.225], [3.182, 3.686, 3.942], [3.182, 3.664, 0.644], [1.615, 4.591, 6.662], [1.61, 4.591, 8.602], [3.182, 3.664, 9.265], [3.182, 3.675, 5.924], [0.0, 1.828, 11.906], [0.0, 1.738, 14.004], [1.599, 0.904, 14.584], [1.693, 0.876, 11.159], [-1.595, 4.608, 11.855], [-1.681, 4.654, 13.805], [0.0, 3.714, 14.621], [0.0, 3.783, 11.172], [3.182, 1.829, 11.897], [3.182, 1.833, 13.885], [4.765, 0.904, 14.584], [4.671, 0.876, 11.159], [1.595, 4.608, 11.855], [1.681, 4.654, 13.805], [3.182, 3.686, 14.522], [3.182, 3.664, 11.223], [-0.002, 1.834, 17.116], [-0.004, 1.877, 19.022], [1.586, 0.923, 19.659], [1.552, 0.937, 16.491], [-0.001, 1.841, 22.226], [0.001, 1.798, 24.177], [1.588, 0.919, 24.764], [1.592, 0.921, 21.606], [-1.595, 4.593, 17.119], [-1.559, 4.571, 19.078], [0.002, 3.669, 19.667], [0.002, 3.635, 16.532], [-1.585, 4.591, 22.224], [-1.621, 4.614, 24.182], [0.005, 3.674, 24.757], [0.036, 3.692, 21.577], [3.184, 1.838, 17.094], [3.185, 1.839, 19.045], [4.777, 0.92, 19.671], [4.812, 0.934, 16.481], [3.184, 1.835, 22.246], [3.182, 1.834, 24.213], [4.777, 0.913, 24.752], [4.772, 0.88, 21.628], [1.593, 4.595, 17.121], [1.557, 4.574, 19.072], [3.179, 3.675, 19.682], [3.179, 3.68, 16.459], [1.587, 4.592, 22.223], [1.622, 4.614, 24.127], [3.177, 3.679, 24.739], [3.148, 3.691, 21.638], [-0.002, 1.834, 27.287], [-0.004, 1.877, 29.193], [1.586, 0.923, 29.83], [1.552, 0.937, 26.661], [-1.595, 4.593, 27.29], [-1.559, 4.571, 29.249], [0.002, 3.669, 29.838], [0.002, 3.635, 26.703], [3.184, 1.838, 27.265], [3.185, 1.839, 29.216], [4.777, 0.92, 29.842], [4.812, 0.934, 26.652], [1.593, 4.595, 27.292], [1.557, 4.574, 29.243], [3.179, 3.675, 29.853], [3.179, 3.68, 26.63]]}, "superlattice_after_relaxing": {"cell_A": [[6.364, 0.0, 0.0], [-3.182, 5.511, 0.0], [0.0, 0.0, 31.126]], "symbols": ["In", "N", "Ga", "N", "Ga", "N", "Ga", "N", "Ga", "N", "In", "N", "Ga", "N", "Ga", "N", "Ga", "N", "Ga", "N", "Ga", "N", "Ga", "N", "Ga", "N", "Ga", "N", "Ga", "N", "Ga", "N", "In", "N", "Ga", "N", "Ga", "N", "In", "N", "Ga", "N", "Ga", "N", "Ga", "N", "Ga", "N", "Al", "N", "Ga", "N", "Ga", "N", "Al", "N", "Ga", "N", "Al", "N", "Ga", "N", "Ga", "N", "Ga", "N", "Ga", "N", "Ga", "N", "Al", "N", "Ga", "N", "Ga", "N", "Al", "N", "Al", "N", "Al", "N", "Ga", "N", "Ga", "N", "Al", "N", "Ga", "N", "Ga", "N", "Ga", "N", "Ga", "N"], "positions_A": [[-0.0, 1.843, 1.343], [-0.001, 1.745, 3.44], [1.598, 0.908, 4.005], [1.688, 0.882, 0.615], [-0.001, 1.811, 6.648], [-0.001, 1.828, 8.61], [1.612, 0.917, 9.207], [1.596, 0.906, 5.971], [-1.59, 4.61, 1.288], [-1.68, 4.656, 3.238], [-0.001, 3.719, 4.049], [-0.001, 3.787, 0.577], [-1.617, 4.594, 6.653], [-1.612, 4.593, 8.592], [-0.001, 3.691, 9.2], [-0.001, 3.675, 6.153], [3.181, 1.835, 1.335], [3.181, 1.838, 3.321], [4.764, 0.908, 4.005], [4.674, 0.882, 0.616], [3.181, 1.845, 6.595], [3.181, 1.851, 8.545], [4.75, 0.917, 9.207], [4.766, 0.906, 5.971], [1.589, 4.61, 1.288], [1.678, 4.656, 3.238], [3.181, 3.691, 3.942], [3.181, 3.671, 0.679], [1.615, 4.594, 6.653], [1.61, 4.593, 8.592], [3.181, 3.666, 9.246], [3.181, 3.678, 5.923], [-0.0, 1.826, 11.859], [-0.0, 1.736, 13.955], [1.595, 0.906, 14.543], [1.696, 0.875, 11.133], [-1.596, 4.61, 11.823], [-1.684, 4.657, 13.772], [-0.001, 3.711, 14.558], [-0.001, 3.785, 11.149], [3.181, 1.828, 11.867], [3.181, 1.831, 13.855], [4.769, 0.906, 14.541], [4.667, 0.875, 11.134], [1.595, 4.609, 11.823], [1.683, 4.656, 13.772], [3.182, 3.685, 14.476], [3.181, 3.664, 11.204], [-0.001, 1.814, 17.15], [-0.002, 1.857, 19.047], [1.589, 0.915, 19.688], [1.56, 0.921, 16.512], [0.001, 1.837, 22.239], [0.001, 1.797, 24.18], [1.586, 0.919, 24.77], [1.596, 0.917, 21.623], [-1.606, 4.586, 17.168], [-1.566, 4.563, 19.112], [0.004, 3.657, 19.68], [-0.001, 3.629, 16.664], [-1.58, 4.586, 22.238], [-1.618, 4.614, 24.185], [0.007, 3.672, 24.766], [0.039, 3.686, 21.584], [3.184, 1.832, 17.113], [3.186, 1.833, 19.059], [4.777, 0.911, 19.697], [4.804, 0.921, 16.509], [3.186, 1.828, 22.268], [3.183, 1.832, 24.221], [4.779, 0.912, 24.761], [4.772, 0.876, 21.642], [1.607, 4.587, 17.163], [1.568, 4.566, 19.103], [3.18, 3.663, 19.72], [3.183, 3.672, 16.451], [1.586, 4.587, 22.237], [1.621, 4.614, 24.13], [3.177, 3.68, 24.739], [3.149, 3.684, 21.661], [-0.001, 1.837, 27.294], [-0.001, 1.884, 29.198], [1.603, 0.924, 29.814], [1.549, 0.941, 26.656], [-1.598, 4.596, 27.281], [-1.566, 4.576, 29.225], [-0.001, 3.692, 29.819], [0.002, 3.637, 26.702], [3.183, 1.846, 27.25], [3.182, 1.853, 29.184], [4.76, 0.924, 29.817], [4.815, 0.938, 26.65], [1.597, 4.597, 27.287], [1.565, 4.577, 29.228], [3.182, 3.677, 29.849], [3.179, 3.685, 26.616]]}, "run_times": ["r²SCAN+rVV10 relaxation of a strained layer in VASP, 2 runs (32 atoms): 1,183 to 1,691 s each on 16 vCPUs (AMD EPYC, Intel Xeon).", "r²SCAN and HSE06 levels of a strained layer in VASP, 2 runs (32 atoms): 1,514 to 4,458 s each on 16 vCPUs (AMD EPYC, Intel Xeon).", "r²SCAN levels of a strained layer, without and with spin–orbit coupling, in VASP, 2 runs (32 atoms): 858 to 1,042 s each on 16 vCPUs (AMD EPYC).", "r²SCAN relaxation of the superlattice in VASP, 2 runs (96 atoms): 2,024 to 3,242 s each on 60 vCPUs (AMD EPYC, Intel Xeon)."]}